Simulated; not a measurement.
{"formula": "Zn4TeSe3", "space_group": "R3m", "property": "point defect", "of": {"defect": "Li on Zn's site", "site": ["Zn", "3a", 0, 0, 0.7469]}, "method": {"name": "DD-RSH-CAM supercell at one k-point, with the atoms held where r²SCAN+rVV10 left them after a search in PBEsol, and corrected for its size", "program": "VASP 6.6.1, with our DFT code for the band gap and the permittivities, and pydefect 0.10.1 for the correction", "known_error": "Four deep acceptors' levels were 0.4 to 1.2 eV deeper than measured."}, "notes": ["Charges from +1 to −1 were calculated, in a supercell of 56 atoms whose images lie 10.8 Å apart. There, at one mean-value k-point, away from Γ, VASP relaxed eight defect structures with PBEsol, and then, with r²SCAN+rVV10, the best at each charge that the defect held. A relaxation stops, often at its first step in the second functional, once it is predicted to gain under 4 meV more in the first or 8 meV in the second, and that gain is counted. One that runs out of steps may have up to 50 meV left. The size correction (after Kumagai and Oba) uses a static permittivity of 9.6 to 9.8 by axis. Of three sites it is on the one that is lowest at a charge of −1, by 0.01 and 0.38 eV in PBEsol. Its other charges were started only there, and on another site its levels may differ. Of the four sites that Zn has, only three were calculated.", "Only the nearest neighbours are listed, so longer bonds may be left out.", "A shallow level's depth isn't the hybrid's own, since the model takes its mass and permittivity from the study in r²SCAN.", "The remaining notes are on the crystal's structure and ground state.", "Without spin–orbit coupling, a narrow gap in r²SCAN+rVV10 of a compound of Sb, Te, Hg or Tl can be too wide as well as too narrow.", "With spin–orbit coupling a gap in r²SCAN+rVV10 is usually too narrow, so it needn't be nearer the real one than the gap without."], "caution": "Some of these results are doubtful; see the notes after them.", "structure": {"cell": {"a": 4.07, "c": 39.843}, "sites": [["Zn", "3a", 0, 0, 0], ["Zn", "3a", 0, 0, 0.2418], ["Zn", "3a", 0, 0, 0.4943], ["Zn", "3a", 0, 0, 0.7469], ["Te", "3a", 0, 0, 0.3077], ["Se", "3a", 0, 0, 0.061], ["Se", "3a", 0, 0, 0.5557], ["Se", "3a", 0, 0, 0.8083]], "relaxed_in": "r²SCAN+rVV10", "starting_structure": "a calculated one from the Alexandria database"}, "values": {"host_band_gap_eV": 2.0, "stable_charges": [0, -1], "transition_levels": [{"charges": "0/-1", "above_valence_band_eV": 0.08, "below_conduction_band_eV": 1.92, "kind": "shallow acceptor"}]}, "ground_state": {"method": "r²SCAN+rVV10", "program": "our DFT code", "energy_above_hull_meV_per_atom": 23, "magnetic_order": "none"}, "notes_on_the_results": {"notes": ["VASP then ran DD-RSH-CAM on two of the defect's structures and on the perfect cell, with the atoms held. Those are the states that were stable in r²SCAN or might become so, and the hybrid hasn't tested any other charge. The valence-band top is the perfect cell's highest level, moved by r²SCAN's step from its k-point to the true top, and the gap of 2.0 eV is DD-RSH-CAM's by our DFT code. These values leave out spin–orbit coupling, which narrows the ground state's gap by 0.27 eV. DD-RSH-CAM's share of exact exchange falls from 100% at short range to 15% at long range, which is the inverse of the crystal's electronic permittivity, and is half way between at 0.4 Å.", "As the Fermi level rises through the gap, the defect's charge goes from 0 to −1. (0/−1) is shallow: no deeper state of its hole was found, and a hydrogen-like model with a calculated band mass of 0.57 free-electron masses binds it by roughly 0.081 eV. No positive state was found to be stable in the gap.", "Counting from the valence-band top, the study from r²SCAN+rVV10's energies, in HSE06's gap of 1.5 eV, has (0/−1) shallow, about 0.081 eV from the valence-band top by a hydrogen-like model.", "At a charge of −1, it has 4 Se at 2.48 to 2.51 Å, where Zn had 4 Se at 2.47 Å.", "In DD-RSH-CAM some of the charge is in a band at a charge of 0, so that state is left out.", "These further numbers aren't settled. A state at a charge of 0 isn't counted, since some of the charge is in a band. If it is counted, then by DD-RSH-CAM's own states, at 0 and −1, (0/−1) lies 0.28 eV above the valence-band top. The energy of so spread a hole depends on the cell. At its one k-point, the perfect crystal's highest filled level lies 0.25 eV below the valence-band top, and the hole gains up to 0.24 eV by exchange with itself."]}, "run_times": {"this_property": ["Our DFT code, r²SCAN DFPT permittivity and Born charges with their ground state (8 atoms, 128 k-points, 432-point k-mesh for the density and further k-points of its own for the field's response): 2.4 min on 4 vCPUs (AMD EPYC).", "Our DFT code, RPA@r²SCAN dielectric matrix at one q-point with its ground state (8 atoms, 4 k-points, 795 empty bands, 150 eV screening cutoff): 13 s on 16 vCPUs (AMD EPYC).", "Our DFT code, DD-RSH-CAM single point (8 atoms, 100 k-points): 63 s on 16 vCPUs (AMD EPYC).", "Our DFT code, r²SCAN single point, 2 runs (8 atoms): 8 s (64 k-points) and 9 s (256 k-points) on 4 vCPUs.", "Our DFT code, r²SCAN single point with band energies, 3 runs (8 atoms): from 7 s (64 k-points, bands at 3 k-points) to 22 s (64 k-points, bands at 48 k-points) on 4 vCPUs, summing to 36 s.", "Our DFT code, HSE06 single point (8 atoms, 100 k-points): 50 s on 16 vCPUs (AMD EPYC).", "Our DFT code, r²SCAN DFPT Γ-point phonons, permittivity and Born charges with their ground state (8 atoms, 128 k-points, 432-point k-mesh for the density and further k-points of its own for the field's response): 63 s on 16 vCPUs (AMD EPYC).", "pydefect, finite-size charge corrections, 8 runs: 2 to 3 s each on 4 vCPUs (AMD EPYC), summing to 19 s.", "Its runs, timed or not, include those on the perfect crystal, and the semilocal search for the defect's structures."]}}